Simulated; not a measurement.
{"formula": "Ba6SrCa2", "space_group": "Fmmm", "property": "magnetic moments under pressure", "method": {"name": "r²SCAN, from cells of slightly less and more volume with the shape and atoms relaxed, at 0 K", "program": "dft", "known_error": "In our tests of r²SCAN on three strongly magnetic metals, the net moment's fall with pressure was within 12% of the measured one in two of them, but three times too small in YFe₂, and in 29 crystals whose d ln m/d ln V was 1 or more, another meta-GGA found no magnetic order in half, and typically differed by a factor of two in the rest."}, "caution": "Some of these results are doubtful; see the notes after them.", "structure": {"cell": {"a": 6.923, "b": 15.192, "c": 20.785}, "sites": [["Ba", "8h", 0, 0.3394, 0], ["Ba", "16m", 0, 0.1562, 0.1698], ["Sr", "4a", 0, 0, 0], ["Ca", "8i", 0, 0, 0.3377]], "relaxed_in": "r²SCAN", "starting_structure": "a calculated one from the Alexandria database"}, "values": {"log_moment_slope_with_log_volume": 0.04, "hydrostatic_bulk_modulus_GPa": 10.0}, "ground_state": {"method": "r²SCAN", "program": "dft", "energy_above_hull_meV_per_atom": 23, "magnetic_order": "ferromagnetic", "kind_of_order_is_decided_in_this_method": false}, "notes_on_the_results": {"notes": ["With 2% less and more volume (steps of 0.02 in ln V), and the shape and atoms relaxed, in the same magnetic order, the pressure changes by +0.20 and −0.19 GPa, which is a bulk modulus of 10.0 GPa. Each 1% of volume changes a by 0.32%, b by 0.36% and c by 0.32%.", "The integral of the spin density's size, which is 0.53 μB per atom, changes by −0.12% when squeezed and by +0.05% when stretched, so d ln m/d ln V is 0.04. The net moment changes by +0.041 and −0.038 μB per formula unit.", "Its elastic constants didn't settle whether the structure is mechanically stable, and these results are for it with its symmetry kept.", "The remaining notes are on the crystal's structure and ground state.", "The magnetic order is undecided, since no order with opposed spins was tried. DFT often gives a metal weak moments that the real one lacks, so this one's may not be real."]}, "run_times": {"this_property": ["r²SCAN relaxation in a fixed cell, 8 runs (9 atoms, 192 k-points, spin-polarised): from 28 s (1 step) to 1.9 min (2 steps) on 16 vCPUs, summing to 8.3 min."]}}